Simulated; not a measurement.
{"formula": "BaNiCuAs2", "space_group": "I-4m2", "property": "orbital make-up of the electronic states", "method": {"name": "r²SCAN, with Löwdin's projections of the states", "program": "our DFT code", "known_error": "In our tests on 61 crystals, our DFT code and VASP agreed within 0.05 eV on a centre and 1 point on a share nine times in ten, but another choice of orbitals often changes a share by 10 to 60% of itself, and typically moves a centre by 0.1 eV, or by 0.3 for an early metal's d and 0.7 for a metal's p."}, "notes": ["Our DFT code projects the states on free atoms' orbitals, made orthogonal by Löwdin's method, and our own script averages over energy, so counts and shares are approximate.", "A shell's centre is the mean energy of the middle 80% of its filled states, over all its element's atoms, and its marks are the means around their 10% and 90% points. Its count includes its share of the bonds, so a formally empty shell has one too.", "Energies are from the Fermi level, and states are counted down to −12 eV, or −17 for Ba 5p, As 4s and As 4p. A shell may have gaps between its marks, so its centre is a mean and needn't be a level. Weight in a distant band can pull a mark far out, and the centre too.", "Densities of states are of both spins, and are converged to about 5%, except beside narrow peaks and in dips. Those at the Fermi level are averaged over about 0.1 eV, so beside a steep edge they take in its tail.", "The rest of the states lies in shells that aren't named, such as most elements' outer s, or in no orbital, as between the atoms. Most metals' empty p shells aren't projected on, so their neighbours' counts and shares take in part of that weight.", "The empty d shell of Ba is projected on for the shares, and not for the counts.", "The d shell of Ba is wide enough to take in part of the neighbours' states, so its weight at the Fermi level can be too high.", "These states are calculated without spin–orbit coupling, which would split Ba 5p."], "structure": {"cell": {"a": 4.147, "c": 11.888}, "sites": [["Ba", "2a", 0, 0, 0], ["Ni", "2c", 0, 0.5, 0.25], ["Cu", "2d", 0, 0.5, 0.75], ["As", "4e", 0, 0, 0.3498]], "relaxed_in": "r²SCAN", "starting_structure": "a calculated one from the Alexandria database"}, "values": {"filled_shells": {"Ba 5p": {"electrons_per_atom": 6.0, "centre_eV": -13.66, "lower_mark_eV": -14.1, "upper_mark_eV": -12.6}, "Ni 3d": {"electrons_per_atom": 8.9, "centre_eV": -1.92, "lower_mark_eV": -3.5, "upper_mark_eV": -0.7}, "Cu 3d": {"electrons_per_atom": 9.7, "centre_eV": -3.39, "lower_mark_eV": -4.4, "upper_mark_eV": -2.0}, "As 4s": {"electrons_per_atom": 1.8, "centre_eV": -11.28, "lower_mark_eV": -12.5, "upper_mark_eV": -7.1}, "As 4p": {"electrons_per_atom": 4.2, "centre_eV": -3.34, "lower_mark_eV": -5.3, "upper_mark_eV": -0.6}}, "states_at_the_fermi_level_per_eV_per_atom": 0.57, "mean_states_per_eV_per_atom_in_ranges_from_the_fermi_level": {"−1.5 to 0 eV": 0.77, "−0.3 to 0 eV": 0.64, "0 to 0.3 eV": 0.52, "0 to 1.5 eV": 0.39}, "shares_at_the_fermi_level_percent": {"As 4p": 40, "Ni 3d": 30, "Ba 5d": 15, "Cu 3d": 7, "As 4s": 2, "the rest": 6}, "states_at_the_fermi_level_per_eV_per_atom_of_its_element": {"Ba 5d": 0.41, "Ni 3d": 0.85, "Cu 3d": 0.2, "As 4s": 0.033, "As 4p": 0.57}}, "ground_state": {"method": "r²SCAN", "program": "our DFT code", "energy_above_hull_meV_per_atom": 21, "magnetic_order": "none"}, "notes_on_the_results": {"notes": ["Within 1.5 eV of the Fermi level the density of states, per eV and atom and averaged over about 0.1 eV, is highest (1.02) at the lower end of that range. Within 1.5 eV of the Fermi level it is lowest (0.17) at the upper end of that range."]}, "run_times": {"this_property": ["Our DFT code, r²SCAN single point with density of states, 2 runs (5 atoms, 9×9×9 k-mesh, 17×17×17 k-mesh for the density of states): 18 to 24 s each on 16 vCPUs (AMD EPYC).", "Of these, the runs added for the analysis of the shells (methods run: r²SCAN) used 6.4 vCPU-minutes.", "Of these, the runs added for the analysis of the Fermi level (methods run: r²SCAN) used 4.8 vCPU-minutes.", "A calculation may also rest on runs that weren't added for it."]}}